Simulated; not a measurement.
{"formula": "LaMg2Ag2In2", "space_group": "R-3m", "property": "plasma frequency and Fermi velocity", "method": {"name": "r²SCAN", "program": "The DFT code and BoltzTraP2 26.3.1", "known_error": "In our tests on 28 metals, its plasma frequencies missed the measured ones by 13% in the median and were mostly too high, most of all in the magnets Fe and FeSn, at 1.7 and 2.6 times the measured."}, "notes": ["BoltzTraP2 interpolated the bands from 396 irreducible k-points. The sums over the Fermi surface are at 300 K, without spin–orbit coupling. The plasma frequency is Drude's, unscreened. All electrons are taken to have one mean free path λ, which isn't calculated. Correlations that make electrons heavier are left out."], "values": {"plasma_frequency_eV": 4.69, "rms_fermi_velocity_1e5_m_per_s": 6.48, "resistivity_times_mean_free_path_1e-16_ohm_m2": 15.0, "lowest_plasma_frequency_eV": 3.9, "highest_plasma_frequency_eV": 5.05, "resistivity_times_mean_free_path_along_best_axis_1e-16_ohm_m2": 13.1, "resistivity_times_mean_free_path_along_worst_axis_1e-16_ohm_m2": 21.2}, "structure": {"cell": {"a": 4.694, "c": 25.881}, "sites": [["La", "3a", 0, 0, 0], ["Mg", "6c", 0, 0, 0.1384], ["Ag", "6c", 0, 0, 0.4402], ["In", "6c", 0, 0, 0.2572]], "relaxed_in": "r²SCAN", "starting_structure": "a calculated one from the Alexandria database"}, "ground_state": {"method": "r²SCAN", "program": "dft", "energy_above_hull_meV_per_atom": 72, "magnetic_order": "none"}, "notes_on_the_results": {"notes": ["The plasma frequency is 5.05 eV in the ab plane and 3.90 along c, with a root mean square of 4.69. On their own k-mesh, these sums have 0.47 states per eV and atom at the Fermi level.", "The resistivity times λ is 13.1 × 10⁻¹⁶ Ω m² in the ab plane and 21.2 along c, with a harmonic mean of 15.0."]}, "run_times": {"this_property": ["r²SCAN single point with band energies, 2 runs (7 atoms, 338 k-points): 17 s (bands at 58 k-points) and 30 s (bands at 144 k-points) on 4 vCPUs (Intel Xeon).", "r²SCAN single point with band energies, 3 runs (7 atoms, 338 k-points): from 16 s (bands at 320 k-points) to 23 s (bands at 396 k-points) on 16 vCPUs (Intel Xeon), summing to 56 s.", "BoltzTraP2, band interpolation and Boltzmann transport, 3 runs (7 atoms, 6 bands): from 7 s (58 irreducible k-points) to 9 s (396 irreducible k-points) on 4 vCPUs (AMD EPYC), summing to 24 s.", "Together these used 20 vCPU-minutes."]}}